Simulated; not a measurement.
{"formula": "Ta2VMo", "space_group": "Fm-3m", "property": "optical response and colour of a metal", "method": {"name": "r²SCAN", "program": "dft", "known_error": "In our tests on 21 metals, its reflectance near 633 nm missed the measured one by 4 percentage points in the median, but by 19 to 28 in copper, TiN and AuAl₂, and in an earlier test by 38 in VN."}, "notes": ["The spectrum is that of independent particles, without local fields or spin–orbit coupling. The free electrons' damping isn't calculated, but taken as 0.1 eV. The transitions between bands are smeared by 0.1 eV, and their lifetimes, which would smooth peaks and dips, are left out.", "A reflectance is a flat surface's at normal incidence, and the colour is that of its mirror reflection in daylight. They and ε are means over polarisations. The film is free-standing and has that mean ε, and the sunlight is AM1.5G. The sphere is far smaller than the wavelength, and a value for a range is a mean over photon energy. The dip is the lowest clear local minimum from 390 to 750 nm, and its place is only rough.", "These are the figures of the magnetic order that is given, and can change much with that order. The plasma energy and colour can be far off if the moments are false. Its magnetic order, with its orbitals, has less symmetry than the structure, and so adds to any difference between polarisations. Domains, or warmth, would average that part out.", "The lowest plasmon is taken as the first energy at which ε₁ rises through zero with an ε₂ under 2, or under 5 if that zero is sharp. The strongest peak of energy loss can lie far higher. Over 8 eV ε₁ often grazes zero, so the plasmon can be many eV wide, and another zero could have counted. Its energy hasn't been tested against measurement.", "The remaining notes are on the crystal's structure and ground state.", "r²SCAN can give a metal moments that are too large, or that the real one lacks, and can choose the wrong order."], "caution": "The crystal's structure or ground state is in some doubt; see the notes after the results.", "values": {"unscreened_plasma_energy_of_free_electrons_eV": 5.09, "lowest_plasmon_eV": 14.87, "interband_onset_eV": null, "reflectance_percent": {"450 nm": 50, "550 nm": 49, "633 nm": 49, "650 nm": 49}, "permittivity_at_633_nm": {"ε1": 2.7, "ε2": 17}, "dip_in_reflectance": {"wavelength_nm": 500, "reflectance_percent": 48}, "interband_ε2": {"0.5 eV": 71, "0.75 eV": 47, "1 eV": 58, "1.25 eV": 40, "1.5 eV": 23, "2 eV": 17, "3 eV": 21, "5 eV": 14}, "colour_CIELAB": {"L*": 75, "a*": 1, "b*": -1, "C*": 1}, "sunlight_absorbed_by_an_opaque_piece_percent": 39, "daylight_through_a_10_nm_film_percent": 24, "width_of_hyperbolic_range_eV": null, "absorption_of_a_small_sphere_in_water_um2_per_um3": {"400 to 700 nm": 12, "700 to 1350 nm": 4.6}, "mean_interband_ε2_from_800_to_2500_nm": 46}, "structure": {"cell": {"a": 6.413}, "sites": [["Ta", "8c", 0.25, 0.25, 0.25], ["V", "4a", 0, 0, 0], ["Mo", "4b", 0.5, 0.5, 0.5]], "relaxed_in": "r²SCAN", "starting_structure": "a calculated one from the Alexandria database"}, "ground_state": {"method": "r²SCAN", "program": "dft", "energy_above_hull_meV_per_atom": 58, "magnetic_order": "antiferromagnetic"}, "notes_on_the_results": {"notes": ["The mean ε₁ first rises through zero at 1.86 eV, but with an ε₂ of 16 that is too damped to count as a plasmon. The lowest zero that is sharp, or has little loss, is the plasmon at 14.87 eV.", "Up to 8 eV, the mean ε₂ of the transitions between bands has a local peak of 22 at 3.2 eV. It is already over 1 at 0.3 eV, the lowest energy that is looked at, so no onset is given. A clear window, in which it stays under 1 just above the plasmon, is looked for only where the plasmon lies under 5 eV.", "The absorption of a small sphere of it in water has no strong, clear peak between 0.5 and 5 eV, but rises to 37 μm² per μm³ by 5 eV. The sphere's plasmon needs ε₁ near −3.5 and a small ε₂.", "From 0.79 eV to 1.05 eV, ε₁ is negative for one polarisation and positive for another, and that is the widest of several such stretches. But to count as hyperbolic it has to be larger in size than ε₂ in both, and no such range is 0.05 eV wide. Within that stretch it comes nearest at 0.92 eV, where ε is −14 + 53i at 35° from a and 13 + 58i at 55° from b.", "The order of its spins splits polarisations that the structure makes alike, so its contrast between polarisations and any hyperbolic range may owe something to that order, and aren't given as values.", "The remaining notes are on the crystal's structure and ground state.", "In its magnetic order, a distortion strains the crystal by up to 0.3%, which is averaged out in the structure that is given."]}, "run_times": {"this_property": ["r²SCAN single point with independent-particle optics (8 atoms, 864 k-points, 135 bands, k·p interpolation between the k-points, spin-polarised): 87 s on 16 vCPUs (Intel Xeon)."]}}